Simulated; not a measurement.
{"formula": "ZrNiPt6", "space_group": "C2/m", "property": "electric field gradients and quadrupole couplings", "method": {"name": "r²SCAN", "program": "our DFT code", "known_error": "These runs use our DFT code's usual PAW data, as the ground state did."}, "notes": ["The gradients are for atoms at rest. Vzz is the tensor's principal value of largest size. A coupling is the size of eQVzz/h, for the isotope's tabulated quadrupole moment Q (Stone, IAEA, INDC(NDS)-0833, 2021). A site's number counts its element's sites in the structure's order.", "Spin–orbit coupling is left out, which can move the gradients at and beside Pt. In our tests it moved some heavy elements' by next to nothing, and Bi's in Bi₂Se₃ by over half.", "The gradients are those of the magnetic state, whose order, uneven filling of the orbitals or slight distortion can give a site a gradient or an asymmetry that the structure's symmetry forbids. Where it makes a site's atoms differ, the largest is given. An NQR line leaves out the hyperfine field of that order, which would split it.", "The remaining notes are on the crystal's structure and ground state.", "r²SCAN can give a metal moments that are too large, or that the real one lacks, and can choose the wrong order."], "caution": "Some of these results are doubtful; see the notes after them.", "values": {"sites": {"Zr": {"Vzz_1e21_V_per_m2": 1.42, "asymmetry": 0.08, "isotope": "91Zr", "quadrupole_coupling_size_MHz": 6.06, "highest_NQR_line_MHz": 1.82}, "Ni": {"Vzz_1e21_V_per_m2": 6.41, "asymmetry": 0.14, "isotope": "61Ni", "quadrupole_coupling_size_MHz": 25.1, "highest_NQR_line_MHz": 12.6}, "Pt1": {"Vzz_1e21_V_per_m2": 3.57, "asymmetry": 0.26, "Vzz_axis": "at 45° to its shortest bond (to Ni)"}, "Pt2": {"Vzz_1e21_V_per_m2": 2.35, "asymmetry": 0.59, "Vzz_axis": "at 87° to its shortest bond (to Pt)"}, "Pt3": {"Vzz_1e21_V_per_m2": -10.1, "asymmetry": 0.05, "Vzz_axis": "at 39° to its shortest bond (to Pt)"}}}, "structure": {"cell": {"a": 8.878, "b": 3.935, "c": 7.906, "beta": 116.69}, "sites": [["Zr", "2a", 0, 0, 0], ["Ni", "2c", 0, 0, 0.5], ["Pt", "4i", 0.2441, 0, 0.8632], ["Pt", "4i", 0.2553, 0, 0.3825], ["Pt", "4i", 0.4989, 0, 0.2494]], "relaxed_in": "r²SCAN", "starting_structure": "a calculated one from the Alexandria database"}, "ground_state": {"method": "r²SCAN", "program": "our DFT code", "energy_above_hull_meV_per_atom": 87, "magnetic_order": "ferromagnetic"}, "notes_on_the_results": {"notes": ["By Löwdin's projections in our DFT code, Pt1's d orbitals hold 8.98 electrons, and dxy + dx²−y² − (dxz + dyz)/2 − dz² is −0.02, with z along the axis of Vzz; Pt2's d orbitals hold 8.98 electrons, and dxy + dx²−y² − (dxz + dyz)/2 − dz² is −0.10, with z along the axis of Vzz; Pt3's d orbitals hold 9.02 electrons, and dxy + dx²−y² − (dxz + dyz)/2 − dz² is +0.02, with z along the axis of Vzz. These counts move charge from anions to cations, so they compare only between sites with like neighbours, and to about 0.03 electron. A positive imbalance makes Vzz more positive, but uneven p orbitals, which aren't counted, often outweigh it.", "The gradient at Pt1, Pt2 and Pt3 is what is left of large parts that cancel.", "The gradient at Ni is less sure than the known error says. In our repeats of gradients over 0.3 × 10²¹ V/m² that passed our other checks, our DFT code's and VASP's sizes differed by over a quarter at 17 of 48 sites of Ni, against 4% of the sites of most other elements.", "At Zr and Ni, a coarser mesh of k-points may change the gradient by up to a quarter, or by 0.04 × 10²¹ V/m² where it is small.", "We haven't compared a gradient at Pt1, Pt2 and Pt3 with measurement, so the known error doesn't cover it."]}, "run_times": {"this_property": ["Our DFT code, r²SCAN single point with electric field gradients (8 atoms, 3,630 k-points, spin-polarised): 7.3 min on 16 vCPUs (Intel Xeon).", "Our DFT code, r²SCAN single point with electric field gradients on a coarser k-mesh as a check (8 atoms, 1,728 k-points, spin-polarised): 2.1 min on 16 vCPUs (Intel Xeon).", "Our DFT code, r²SCAN single point (8 atoms, 800 k-points, spin-polarised): 60 s on 16 vCPUs (AMD EPYC).", "Together these used 2.8 vCPU-hours."]}}